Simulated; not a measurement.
{"formula": "AlGeTe3", "space_group": "P-31m", "property": "effective masses", "method": {"name": "r²SCAN+rVV10 without spin–orbit coupling or phonons, as the bare bands' conductivity masses, averaged over each edge's carriers at 300 K", "program": "The DFT code and BoltzTraP2 26.3.1", "known_error": "In our tests against HSE06 with spin–orbit coupling, r²SCAN's mean masses were 8% off for the electrons of 12 semiconductors and 13% off for the holes of nine, which were mostly too light."}, "notes": ["A carrier's mass is the harmonic mean over directions.", "The distance to the next band is the least at one k-point, among the states within 0.1 eV of the edge.", "Spin–orbit coupling on its heavy atoms can change the masses markedly.", "Coordinates of k are in the reciprocal axes of the conventional cell.", "The remaining notes are on the crystal's structure and ground state.", "The gap in r²SCAN+rVV10 is typically 20 to 30% too narrow, by our tests.", "With spin–orbit coupling a gap in r²SCAN+rVV10 is usually too narrow, so it needn't be nearer the real one than the gap without."], "structure": {"cell": {"a": 6.935, "c": 7.166}, "sites": [["Al", "2c", "1/3", "2/3", 0], ["Ge", "2e", 0, 0, 0.1662], ["Te", "6k", 0.3623, 0, 0.2469]], "relaxed_in": "r²SCAN+rVV10", "starting_structure": "a calculated one, made by putting other elements into a structure from the Materials Project or the Crystallography Open Database and relaxing it with the learned potential PET-OMat"}, "values": {"electron_mass_mₑ": 0.39, "electron_masses_by_direction_mₑ": {"in the ab plane": 0.33, "along c": 0.57}, "electron_density_of_states_mass_mₑ": 0.74, "effective_density_of_conduction_states_at_300_K_per_cm3": 1.6e+19, "conduction_bottom_at": "Γ", "distance_to_the_next_conduction_band_eV": 0.05, "hole_mass_mₑ": 0.52, "hole_masses_by_direction_mₑ": {"in the ab plane": 0.4, "along c": 1.4}, "hole_density_of_states_mass_mₑ": 4.6, "effective_density_of_valence_states_at_300_K_per_cm3": 2.5e+20, "valence_top_at": "near k = (0.06, 0.06, 0.28)", "distance_to_the_next_valence_band_eV": 0.0}, "ground_state": {"method": "r²SCAN+rVV10", "program": "dft", "energy_above_hull_meV_per_atom": 0, "magnetic_order": "none"}, "run_times": {"this_property": ["r²SCAN+rVV10 single point with band energies, 2 runs (10 atoms, 4×4×4 k-mesh): 9 s (bands at 1 k-point) and 18 s (bands at 34 k-points) on 4 vCPUs (AMD EPYC).", "r²SCAN+rVV10 single point with band energies, 5 runs (10 atoms, 4×4×4 k-mesh): from 12 s (bands at 195 k-points) to 20 s (bands at 320 k-points) on 16 vCPUs (AMD EPYC), summing to 82 s.", "BoltzTraP2, band interpolation and Boltzmann transport (10 atoms, 8 bands, 698 irreducible k-points): 40 s on 4 vCPUs (AMD EPYC).", "Together these used 26 vCPU-minutes."]}}